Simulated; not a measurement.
{"material": "amorphous Si₂₁Se₇₉", "nominal_atomic_percent": {"Se": 79.0, "Si": 21.0}, "how_its_cells_were_made": "A learned potential (a NEP) cooled 6 melts of about 100 atoms (starting temperature 1200 K) at 0.7 K/ps, under 0.3 GPa, and another, PET-MAD, annealed them. VASP, in r²SCAN+rVV10 without spin, then relaxed each glass's atoms and volume at 0 K. The melts were cooled under a load, which was chosen to bring six trial glasses near their measured densities. So fast a quench leaves more disorder than a real glass has, and the composition may really crystallise or unmix.", "cell": "Number 4 of 6. One cell's values scatter about the glass's.", "atoms_in_the_cell": {"Se": 79, "Si": 21}, "structure": {"method": "A learned potential's quench, last relaxed in r²SCAN+rVV10 by our DFT code.", "cubic_cell_side_angstrom": 14.519, "positions_angstrom": {"Se": [[2.05, 3.88, 8.34], [13.64, 4.81, 2.51], [9.6, 7.42, 2.04], [9.72, 1.45, 2.41], [6.23, 6.36, 10.58], [11.98, 1.6, 13.71], [6.33, 3.22, 6.13], [4.28, 5.89, 3.28], [8.64, 0.6, 12.55], [11.57, 12.27, 12.79], [4.28, 9.85, 6.48], [0.23, 14.04, 12.24], [5.65, 13.71, 10.43], [2.49, 12.38, 9.75], [12.39, 8.69, 6.12], [9.23, 8.97, 7.81], [5.86, 1.18, 1.05], [2.11, 0.91, 0.79], [0.54, 10.38, 3.27], [1.38, 6.87, 5.74], [8.67, 3.16, 6.13], [10.96, 0.17, 4.1], [0.87, 2.68, 14.4], [12.23, 10.29, 9.65], [10.61, 11.12, 1.82], [2.78, 12.61, 1.82], [12.02, 8.61, 13.88], [2.29, 8.21, 11.93], [0.09, 1.44, 3.79], [14.11, 3.17, 11.06], [9.98, 3.51, 11.14], [12.88, 4.87, 6.29], [0.93, 9.93, 7.8], [10.48, 1.07, 8.44], [6.84, 7.73, 4.61], [13.6, 13.51, 1.37], [9.35, 12.97, 1.1], [6.17, 5.4, 8.4], [9.25, 5.48, 6.1], [2.84, 1.46, 10.97], [4.72, 6.84, 7.17], [14.05, 7.04, 9.13], [4.13, 0.68, 14.09], [1.94, 6.73, 0.49], [11.8, 0.29, 10.24], [11.61, 4.46, 1.47], [5.38, 7.74, 13.55], [1.19, 14.21, 4.95], [10.83, 12.18, 6.59], [3.43, 4.52, 12.41], [2.58, 4.98, 1.94], [5.29, 9.85, 10.22], [4.26, 9.44, 2.83], [3.25, 7.18, 9.01], [7.59, 8.53, 2.45], [6.28, 2.7, 10.3], [3.92, 0.54, 7.41], [9.15, 12.24, 9.7], [9.91, 7.06, 11.05], [6.95, 3.96, 13.44], [11.02, 5.49, 7.58], [7.62, 14.27, 6.84], [6.64, 12.15, 6.84], [8.81, 9.99, 13.26], [12.52, 1.62, 4.94], [13.44, 7.08, 3.16], [6.15, 4.63, 2.7], [6.1, 13.8, 2.47], [9.03, 6.38, 14.51], [1.46, 3.15, 6.14], [7.09, 12.28, 1.02], [0.32, 10.83, 14.01], [7.14, 11.43, 4.6], [8.47, 8.65, 9.97], [4.12, 11.37, 13.11], [10.01, 3.65, 3.03], [0.23, 0.54, 8.41], [3.37, 11.87, 5.49], [5.83, 2.65, 3.91]], "Si": [[14.08, 1.64, 12.8], [5.64, 9.69, 4.65], [13.4, 9.02, 8.17], [13.62, 6.88, 5.43], [7.97, 2.67, 11.86], [1.75, 0.98, 6.76], [9.54, 13.58, 7.88], [0.65, 11.84, 1.52], [1.13, 2.23, 9.66], [5.6, 4.43, 11.66], [3.62, 14.35, 9.56], [10.86, 10.56, 14.14], [4.41, 11.85, 10.88], [3.36, 6.65, 13.23], [13.59, 12.73, 13.74], [2.75, 11.03, 3.46], [1.34, 7.68, 7.88], [4.31, 9.29, 12.22], [10.4, 10.85, 8.4], [10.66, 1.44, 11.85], [9.94, 8.0, 13.15]]}}, "density": {"method": "The volume that VASP's r²SCAN+rVV10 gave after the learned potential's quench.", "known_error": "It was about 4% under the measured density in 32 chalcogenide glasses and films.", "g_per_cm3": 3.7}, "thermal_conductivity": {"method": "Calculated by the harmonic theory of Allen and Feldman, in r²SCAN+rVV10 without spin, by our plane-wave PAW DFT code. That relaxed the cell's atoms again at its volume, to 0.003 eV/Å, and found its force constants by perturbation theory, at 300 eV and Γ. They were interpolated to 4×4×4 wavevectors, with the long-ranged forces of the Born charges. A mode's diffusivity sums its couplings to the others by the heat flux, and we gave that sum's delta function a Gaussian's standard deviation of 0.43 meV, which is four spacings of the lower half of the modes. The modes have Bose–Einstein statistics, and the structure is frozen at every temperature. Anharmonicity, the long free paths of sound waves, any electrons' heat and a film's interfaces are left out.", "known_error": "It usually reads low, and it failed its check on changes. For about 35 chalcogenide glasses and films at room temperature, it gave a median of about 0.75 of the measured value, and 0.6 to 1.15 for eight in ten. Most bulk selenides read about 0.7, as did Ge₂Sb₂Te₅, the best-measured film, while one laboratory's films and two Te-rich glasses mostly read high. It followed the changes among bulk Ge–Ga–Se glasses, but among like tellurides it did worse than assuming none. Other temperatures are unchecked, and many such glasses soften or crystallise below 600 K.", "cautions": ["Some of these results are doubtful; see the notes after them."], "at_300_k_w_per_m_k": 0.138, "along_x_y_and_z_at_300_k_w_per_m_k": [0.154, 0.142, 0.117], "by_temperature_w_per_m_k": {"100 K": 0.118, "150 K": 0.127, "200 K": 0.133, "250 K": 0.136, "300 K": 0.138, "400 K": 0.14, "500 K": 0.141, "600 K": 0.142}, "notes_on_the_results": {"cautions": ["In this cell, some interpolated modes away from Γ are imaginary, and are left out."]}}, "dielectric_response": {"method": "Perturbation theory in r²SCAN+rVV10 by our DFT code, on one shifted k-point, with the ions' part from the harmonic modes at Γ. One soft mode can dominate that part in a cell.", "known_error": "These weren't checked against measurements, and defect levels in a quenched cell's gap can inflate them. In 99 chalcogenide cells the electronic constant was a median 6% above that of a method in VASP, and the static one 9%.", "electronic_dielectric_constant": 5.5, "static_dielectric_constant": 7.13, "mean_born_charges_e": {"Se": -0.59, "Si": 2.22}}, "run_times": ["r²SCAN+rVV10 relaxation, perturbation theory with a field and Allen–Feldman sums in our DFT code (100 atoms): 892 s on 16 vCPUs (AMD EPYC)."]}